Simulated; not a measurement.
{"formula": "Bi2WO6", "space_group": "Cmc2_1", "property": "elastic stiffness", "method": {"name": "r²SCAN, from the stresses under small strains with the atoms relaxed, at 0 K", "program": "dft", "known_error": "In our tests of r²SCAN on semiconductors and insulators without moments, the bulk modulus was typically 6% from the measured one (167 crystals), and the shear modulus 4%, mostly too high (57)."}, "notes": ["The values leave out spin–orbit coupling.", "The remaining notes are on the crystal's structure and ground state.", "With spin–orbit coupling a gap in r²SCAN is usually too narrow, so it needn't be nearer the real one than the gap without."], "caution": "Some of these results are doubtful; see the notes after them.", "values": {"bulk_modulus_GPa": null, "shear_modulus_GPa": null, "young_modulus_GPa": null, "poisson_ratio": null, "elastically_stable": null, "elastic_constants_GPa": null, "density_g_per_cm3": 9.43}, "measured": ["Measured on Bi2WO6 (Pca21): density 9.5 g/cm³."], "structure": {"cell": {"a": 16.478, "b": 5.446, "c": 5.477}, "sites": [["Bi", "8b", 0.1728, 0.2444, 0], ["W", "4a", 0, 0.2563, 0.4631], ["O", "4a", 0, 0.0557, 0.7209], ["O", "4a", 0, 0.454, 0.1211], ["O", "8b", 0.111, 0.2389, 0.3927], ["O", "8b", 0.2499, 0.4963, 0.2085]], "relaxed_in": "r²SCAN", "starting_structure": "a calculated one from the Open Quantum Materials Database"}, "ground_state": {"method": "r²SCAN", "program": "dft", "energy_above_hull_meV_per_atom": 6, "magnetic_order": "none"}, "notes_on_the_results": {"notes": ["A strain of about 1% moves atoms by up to 0.31 Å, too far for the stresses to be taken as linear in it, so there are no reliable elastic constants. The crystal is very soft along that motion, or unstable. Atoms of the site O3, counting that element's sites in the structure's order, move furthest, one of them roughly along b, under the strain ε₃ = +1%, ε₄ = +0.2%, ε₅ = +1.5% (x along a and y in the plane of a and b).", "A linear fit to the stresses all the same gives, in GPa, C₁₁ = 117, C₁₂ = 42.2, C₁₃ = 23.9, C₂₂ = 148, C₂₃ = 0.8, C₃₃ = 116, C₄₄ = 25.2, C₅₅ = 32.4, C₆₆ = 45.5 (atoms relaxed under strains of about 1%, x along a and y in the plane of a and b). Hill's mean of those gives a bulk modulus of 56.5 GPa and a shear modulus of 39.5 GPa. These numbers may be far off, and don't count as results.", "The remaining notes are on the crystal's structure and ground state.", "The crystal's relaxation began in space group P2_1 with 18 atoms in the primitive cell, and ended within 0.03 Å of the higher symmetry of space group Cmc2_1.", "The crystal lies 6 meV per atom above another structure of this formula, a measured one (COD 2108252) in space group Pca2_1.", "Without spin–orbit coupling, a wide gap in r²SCAN of an oxide of Bi is typically within about 10% of the measured edge of absorption."]}, "run_times": {"this_property": ["r²SCAN relaxation in a fixed cell for the elastic constants, 8 runs (18 atoms, 72 k-points): from 28 s (7 steps) to 59 s (10 steps) on 16 vCPUs (AMD EPYC), summing to 6.0 min."]}}